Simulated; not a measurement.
{"formula": "C30H24N6", "space_group": "P-1", "property": "orbital make-up of the electronic states", "method": {"name": "r²SCAN+rVV10, with Löwdin's projections of the states", "program": "our DFT code", "known_error": "In our tests on 61 crystals, our DFT code and VASP agreed within 0.05 eV on a centre and 1 point on a share nine times in ten, but another choice of orbitals often changes a share by 10 to 60% of itself, and typically moves a centre by 0.1 eV, or by 0.3 for an early metal's d and 0.7 for a metal's p."}, "notes": ["Our DFT code projects the states on free atoms' orbitals, made orthogonal by Löwdin's method, and our own script averages over energy, so counts and shares are approximate.", "A shell's centre is the mean energy of the middle 80% of its filled states, over all its element's atoms, and its marks are the means around their 10% and 90% points. Its count includes its share of the bonds, so a formally empty shell has one too.", "What a shell has below the lowest energy that is counted, as in the 2s bands of N, O and F, is left out, so its count can be short.", "Energies are from the valence-band top, and states are counted down to −12 eV. A shell may have gaps between its marks, so its centre is a mean and needn't be a level. Weight in a distant band can pull a mark far out, and the centre too.", "The shares of the highest filled and the lowest empty state are means over any states that are degenerate with them. Those within 0.3 eV can differ, since a flatter band nearby can outweigh that state.", "The rest of the states lies in shells that aren't named, such as most elements' outer s, or in no orbital, as between the atoms."], "caution": "The crystal's structure or ground state is in some doubt; see the notes after the results.", "structure": {"cell": {"a": 4.908, "b": 10.481, "c": 12.259, "alpha": 81.29, "beta": 83.15, "gamma": 84}, "sites": [["C", "2i", 0.022, 0.3466, 0.1578], ["C", "2i", 0.037, 0.7524, 0.1258], ["C", "2i", 0.0507, 0.675, 0.322], ["C", "2i", 0.0794, 0.2427, 0.7633], ["C", "2i", 0.0849, 0.0307, 0.5247], ["C", "2i", 0.2029, 0.5852, 0.7861], ["C", "2i", 0.2393, 0.0856, 0.5684], ["C", "2i", 0.2388, 0.6193, 0.6695], ["C", "2i", 0.2669, 0.6707, 0.103], ["C", "2i", 0.2479, 0.9457, 0.8486], ["C", "2i", 0.2791, 0.5929, 0.2979], ["C", "2i", 0.3667, 0.4921, 0.8465], ["C", "2i", 0.3967, 0.5878, 0.1874], ["C", "2i", 0.4126, 0.1538, 0.624], ["C", "2i", 0.4166, 0.0624, 0.8233], ["H", "2i", 0.0238, 0.3228, 0.5917], ["H", "2i", 0.0545, 0.1879, 0.9425], ["H", "2i", 0.0381, 0.9724, 0.8836], ["H", "2i", 0.2358, 0.9037, 0.7733], ["H", "2i", 0.3036, 0.4779, 0.9352], ["H", "2i", 0.3558, 0.6707, 0.0176], ["H", "2i", 0.3452, 0.8713, 0.9074], ["H", "2i", 0.3698, 0.5335, 0.3668], ["H", "2i", 0.431, 0.1052, 0.8981], ["H", "2i", 0.4395, 0.2503, 0.578], ["H", "2i", 0.3725, 0.9669, 0.2085], ["H", "2i", 0.3803, 0.8958, 0.3768], ["N", "2i", 0.2046, 0.2903, 0.1112], ["N", "2i", 0.265, 0.6469, 0.5739], ["N", "2i", 0.3081, 0.163, 0.7395]], "relaxed_in": "r²SCAN+rVV10", "starting_structure": "a measured one from the Crystallography Open Database"}, "values": {"filled_shells": {"C 2p": {"electrons_per_atom": 2.7, "centre_eV": -5.23, "lower_mark_eV": -9.7, "upper_mark_eV": -1.7}, "H 1s": {"electrons_per_atom": 0.7, "centre_eV": -5.76, "lower_mark_eV": -9.9, "upper_mark_eV": -3.3}, "N 2p": {"electrons_per_atom": 3.4, "centre_eV": -4.06, "lower_mark_eV": -7.4, "upper_mark_eV": -1.3}}, "shares_within_0.3_eV_of_the_valence_band_top_percent": {"C 2p": 57, "N 2p": 39, "H 1s": 2, "the rest": 2}, "shares_within_0.3_eV_of_the_conduction_band_bottom_percent": {"C 2p": 76, "N 2p": 20, "H 1s": 1, "the rest": 3}, "shares_of_the_highest_filled_state_percent": {"C 2p": 56, "N 2p": 40, "H 1s": 2, "the rest": 2}, "shares_of_the_lowest_empty_state_percent": {"C 2p": 76, "N 2p": 20, "H 1s": 1, "the rest": 3}}, "ground_state": {"method": "r²SCAN+rVV10", "program": "our DFT code", "energy_above_hull_meV_per_atom": 307, "magnetic_order": "none"}, "notes_on_the_results": {"notes": ["The remaining notes are on the crystal's structure and ground state.", "Its volume ends 6% smaller than in the measured structure from which it began. The calculation leaves out thermal and zero-point expansion.", "In our tests on crystals of molecules, so narrow a gap in r²SCAN+rVV10 was typically 25 to 40% narrower than HSE06's, which may itself be too narrow."]}, "run_times": {"this_property": ["Our DFT code, r²SCAN+rVV10 single point with density of states (60 atoms, 45 k-points, 360-point k-mesh for the density of states): 3.9 min on 16 vCPUs (Intel Xeon)."]}}